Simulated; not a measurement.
{"formula": "Sr6GaN5", "space_group": "P6_3/mcm", "property": "band gap", "method": {"name": "HSE06, without phonons or spin–orbit coupling, but for the values that name the coupling", "program": "dft", "known_error": "In our tests on 150 semiconductors to which it gave 1 to 4 eV, HSE06 missed the measured gap by 0.3 eV on average, and was up to about 1 eV too narrow in ionic ones."}, "structure": {"cell": {"a": 6.67, "c": 12.989}, "sites": [["Sr", "12k", 0.4074, 0, 0.124], ["Ga", "2a", 0, 0, 0.25], ["N", "4d", "1/3", "2/3", 0], ["N", "6g", 0.716, 0, 0.25]], "relaxed_in": "r²SCAN", "starting_structure": "a measured one from the Crystallography Open Database"}, "values": {"band_gap_eV": 1.16, "gap_type": "direct", "valence_top_at": "Γ", "conduction_bottom_at": "Γ", "least_direct_gap_eV": 1.16, "band_gap_with_spin_orbit_eV": 1.16}, "ground_state": {"method": "r²SCAN", "program": "dft", "energy_above_hull_meV_per_atom": 0, "band_gap_eV": 0.52, "magnetic_order": "none"}, "notes_on_the_results": {"notes": ["Spin–orbit coupling doesn't change the gap in r²SCAN on this structure, and so is taken not to change HSE06's."]}, "run_times": {"this_property": ["HSE06 single point with band energies (24 atoms, 48 k-points, bands at 1 k-point): 75 s on 16 vCPUs (AMD EPYC).", "r²SCAN+SOC single point with band energies (24 atoms, 48 k-points, with a search for the band edges): 2.9 min on 16 vCPUs (AMD EPYC).", "Together these used 66 vCPU-minutes.", "Of these, the runs added for a study of the band edges with spin–orbit coupling used 46 vCPU-minutes."]}}